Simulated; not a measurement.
{"formula": "V5NiRu6", "space_group": "Immm", "property": "relaxed structure and formation energy", "method": {"name": "r²SCAN", "program": "dft", "known_error": "On magnetic metals in our tests, it missed measured formation enthalpies by 0.08 eV per atom and volumes by 2% on average. Its competing phases and elements may have used any of our builds. Put on one zero, their energies agreed within 0.13 meV per atom in nine of ten, but about one magnetic run in fifty ended in another state."}, "notes": ["A learned potential took the relaxation's first steps, and DFT finished it. No distortion of lower symmetry was looked for, except any that an order of spins or orbitals brings, so the crystal may be unstable against one.", "The hull is built from a list of measured and predicted phases of these elements, in the same method. Most of those were relaxed by a learned potential and then loosely by DFT, which in a few left the potential's cell as it was.", "In our tests the cohesive energies of 22 transition metals missed by 0.4 eV per atom on average, and a compound carries its elements' errors in proportion.", "The states at the Fermi level are averaged over about 0.1 eV.", "A label such as V1 counts that element's sites, in the structure's order.", "The formation energy is relative to bcc V, ferromagnetic fcc Ni and hcp Ru.", "Our list of phases has no other structure of this formula, so none was compared."], "caution": "Some of these results are doubtful; see the notes after them.", "values": {"formation_energy_eV_per_atom": -0.27, "energy_above_hull_meV_per_atom": 30, "cohesive_energy_eV_per_atom": 5.75, "band_gap_eV": 0.0, "states_at_fermi_level_per_eV_per_atom": 0.81, "unenhanced_sommerfeld_coefficient_mJ_per_K2_per_mol_of_atoms": 1.9, "density_g_per_cm3": 9.67, "volume_Å3_per_atom": 13.16, "magnetic_order": "ferrimagnetic", "kind_of_order_is_decided_in_this_method": true, "net_moment_μB_per_formula_unit": 0.74, "dimensions_of_bonding": 3, "is_polar": false, "nearest_neighbours_Å": {"V–Ru": 2.49, "Ni–Ru": 2.61}, "neighbours": {"V1": "8 Ru (4 at 2.55 and 4 at 2.59 Å), 4 V at 2.99 Å and 2 Ni at 3.00 Å", "V2": "8 Ru (2 at 2.49, 4 at 2.61 and 2 at 2.64 Å), 2 Ni at 2.86 Å and 4 V (2 at 3.00 and 2 at 3.05 Å)", "V3": "8 Ru (2 at 2.53, 4 at 2.56 and 2 at 2.57 Å) and 6 V (2 at 2.99, 2 at 3.00 and 2 at 3.05 Å)", "Ni": "8 Ru (4 at 2.61 and 4 at 2.62 Å) and 6 V (4 at 2.86 and 2 at 3.00 Å)", "Ru1": "6 V (2 at 2.49, 2 at 2.55 and 2 at 2.57 Å), 2 Ni at 2.61 Å and 6 Ru (1 at 2.88, 4 at 2.99 and 1 at 3.11 Å)", "Ru2": "7 V at 2.53 to 2.64 Å, 1 Ni at 2.62 Å and 6 Ru at 2.91 to 3.06 Å"}, "lowest_mixture_of_other_formulas": [{"formula": "V3Ru5", "space_group": "Pbam", "share_of_atoms": 0.667, "formation_energy_eV_per_atom": -0.29, "structure_is_by_analogy": true}, {"formula": "V5Ru3", "space_group": "Cmmm", "share_of_atoms": 0.222, "formation_energy_eV_per_atom": -0.367, "structure_is_from": "Alexandria"}, {"formula": "VNi3", "space_group": "I4/mmm", "share_of_atoms": 0.111, "formation_energy_eV_per_atom": -0.223, "structure_is_from": "the Materials Project"}], "energy_above_that_mixture_meV_per_atom": 30}, "structure": {"cell": {"a": 4.201, "b": 5.996, "c": 12.545}, "sites": [["V", "2a", 0, 0, 0], ["V", "4i", 0, 0, 0.3451], ["V", "4j", 0.5, 0, 0.1692], ["Ni", "2d", 0.5, 0, 0.5], ["Ru", "4h", 0, 0.2595, 0.5], ["Ru", "8l", 0, 0.2448, 0.1699]], "relaxed_in": "r²SCAN", "before_relaxation": {"source": "a calculated one from the Alexandria database", "space_group": "Immm", "cell": {"a": 4.243, "b": 6.025, "c": 12.638}, "sites": [["V", "2a", 0, 0, 0], ["V", "4i", 0, 0, 0.3437], ["V", "4j", 0.5, 0, 0.1661], ["Ni", "2d", 0.5, 0, 0.5], ["Ru", "4h", 0, 0.2572, 0.5], ["Ru", "8l", 0, 0.246, 0.1708]]}}, "notes_on_the_results": {"notes": ["DFT often gives a metal weak moments that the real one lacks, so this one's may not be real."]}, "run_times": {"relaxation_and_ground_state": ["The learned potential PET-OMat, first guess at the structure, which DFT may not use (12 atoms): 10 s on 4 vCPUs (AMD EPYC).", "r²SCAN single point (12 atoms, 72 k-points, spin-polarised): 52 s on 4 vCPUs (AMD EPYC).", "r²SCAN single point, 2 runs (24 atoms, 160 k-points, spin-polarised, light settings): 4.4 to 4.8 min each on 16 vCPUs (AMD EPYC).", "r²SCAN relaxation (12 atoms, 243 k-points, spin-polarised, 6 steps): 21 s on 16 vCPUs (AMD EPYC).", "r²SCAN single point (12 atoms, 320 k-points, light settings): 17 s on 4 vCPUs (AMD EPYC).", "r²SCAN single point, 57 runs (spin-polarised): from 7 s (12 atoms, 320 k-points, light settings) to 57 s (24 atoms, 200 k-points, light settings) on 16 vCPUs (AMD EPYC), summing to 21 min.", "r²SCAN single point with band energies (12 atoms, 540 k-points, bands at 233 k-points, spin-polarised): 39 s on 16 vCPUs (AMD EPYC).", "Together these used 8.3 vCPU-hours."]}}